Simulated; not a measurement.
{"formula": "Ba6NiPd", "space_group": "P-31c", "property": "surface energy and work function", "of": {"face": "(1 0 -1 1)", "terminations": ["Ba, with Ba at 0.53 Å and Ni at 0.82 Å beneath it as cut", "Ba, with Ba at 0.58 Å and Ba at 1.11 Å beneath it as cut"]}, "method": {"name": "r²SCAN on a slab", "program": "dft"}, "notes": ["The cut breaks 2.3 Ba–Ni (3.14 Å) and 1.6 Ba–Pd (3.20 Å) bonds per nm², for the two new faces together.", "The slab's two sides differ, so its energy and stress are their means, and any pair of numbers is in the order of the terminations.", "The slab is bare and stoichiometric. A learned potential (PET-OMat) chose its cut and starting positions, from which r²SCAN relaxed it, with its middle held.", "The remaining notes are on the crystal's structure and ground state.", "r²SCAN can give a metal moments that are too large, or that the real one lacks, and can choose the wrong order."], "caution": "Some of these results are doubtful; see the notes after them.", "values": {"mean_surface_energy_J_per_m2": null, "work_function_eV": null}, "structure": {"cell": {"a": 7.812, "c": 14.953}, "sites": [["Ba", "12i", 0.0099, 0.3306, 0.1229], ["Ni", "2b", 0, 0, 0], ["Pd", "2c", "1/3", "2/3", 0.25]], "relaxed_in": "r²SCAN", "starting_structure": "a calculated one from the Alexandria database", "slab": {"atoms": 32, "thickness_A": 12.3, "surface_cell": {"a": 7.81, "b": 16.87, "gamma": 76.6}}}, "ground_state": {"method": "r²SCAN", "program": "dft", "energy_above_hull_meV_per_atom": 38, "magnetic_order": "ferromagnetic"}, "notes_on_the_results": {"notes": ["More than 3.5 Å below the face, neighbouring atoms move 0.5 Å against each other as the slab relaxes, so it may no longer be a piece of this crystal. So its figures are unreliable, and none is given as a value."], "on_the_method": {"known_error": "None applies, since it gives no value."}}, "run_times": {"this_property": ["The learned potential PET-OMat, first guess at the structure, which DFT may not use (16 atoms): 10 s on 4 vCPUs (AMD EPYC).", "The learned potential PET-OMat, screening and relaxations of candidate slabs, 3 runs (at most 96 atoms): from 41 s (1 face) to 6.5 min (14 faces) on 16 vCPUs, summing to 8.9 min.", "r²SCAN relaxation in a fixed cell, 11 runs (spin-polarised, cell with vacuum): from 2.1 min (16 atoms, 25 k-points, 4 steps) to 27 min (32 atoms, 15 k-points, 5 steps) on 16 vCPUs, summing to 2.3 h.", "r²SCAN relaxation in a fixed cell (64 atoms, 9 k-points, spin-polarised, cell with vacuum, 18 steps): 19 min on 32 vCPUs (AMD EPYC).", "r²SCAN single point, 19 runs: from 36 s (16 atoms, 245 k-points, spin-polarised) to 42 min (64 atoms, 16 k-points, spin-polarised, cell with vacuum) on 16 vCPUs, summing to 4.3 h.", "Together these used 117 vCPU-hours.", "These runs were for 8 cuts of its faces together."]}}